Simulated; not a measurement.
{"formula": "AgCu2PSe4", "space_group": "I-42m", "property": "orbital make-up of the electronic states", "method": {"name": "r²SCAN, with Löwdin's projections of the states", "program": "our DFT code", "known_error": "In our tests on 61 crystals, our DFT code and VASP agreed within 0.05 eV on a centre and 1 point on a share nine times in ten, but another choice of orbitals often changes a share by 10 to 60% of itself, and typically moves a centre by 0.1 eV, or by 0.3 for an early metal's d and 0.7 for a metal's p."}, "notes": ["Our DFT code projects the states on free atoms' orbitals, made orthogonal by Löwdin's method, and our own script averages over energy, so counts and shares are approximate.", "A shell's centre is the mean energy of the middle 80% of its filled states, over all its element's atoms, and its marks are the means around their 10% and 90% points. Its count includes its share of the bonds, so a formally empty shell has one too.", "Energies are from the valence-band top, and states are counted down to −12 eV, or −17 for P 3p and Se 4p. A shell may have gaps between its marks, so its centre is a mean and needn't be a level. Weight in a distant band can pull a mark far out, and the centre too.", "The shares of the highest filled and the lowest empty state are means over any states that are degenerate with them. Those within 0.3 eV can differ, since a flatter band nearby can outweigh that state.", "These states are calculated without spin–orbit coupling, which would split Se 4p.", "The remaining notes are on the crystal's structure and ground state.", "r²SCAN puts Cu's and Ag's filled d levels too high, so such a compound's gap is typically 0.6 to 1.1 eV too narrow, and can close."], "caution": "Some of these results are doubtful; see the notes after them.", "values": {"filled_shells": {"Ag 4d": {"electrons_per_atom": 9.9, "centre_eV": -3.85, "lower_mark_eV": -4.8, "upper_mark_eV": -2.3}, "Cu 3d": {"electrons_per_atom": 9.8, "centre_eV": -2.07, "lower_mark_eV": -3.7, "upper_mark_eV": -0.9}, "P 3p": {"electrons_per_atom": 3.0, "centre_eV": null, "lower_mark_eV": null, "upper_mark_eV": -2.7}, "Se 4p": {"electrons_per_atom": 4.6, "centre_eV": -3.82, "lower_mark_eV": -6.6, "upper_mark_eV": -0.8}}, "shares_within_0.3_eV_of_the_valence_band_top_percent": {"Se 4p": 55, "Cu 3d": 35, "Ag 4d": 6, "P 3p": 1, "the rest": 4}, "shares_within_0.3_eV_of_the_conduction_band_bottom_percent": {"Se 4p": 37, "Cu 3d": 4, "Ag 4d": 2, "the rest": 57}, "shares_of_the_highest_filled_state_percent": {"Se 4p": 56, "Cu 3d": 34, "Ag 4d": 5, "the rest": 4}, "shares_of_the_lowest_empty_state_percent": {"Se 4p": 28, "Cu 3d": 2, "Ag 4d": 2, "the rest": 69}}, "structure": {"cell": {"a": 5.789, "c": 10.385}, "sites": [["Ag", "2a", 0, 0, 0], ["Cu", "4d", 0, 0.5, 0.25], ["P", "2b", 0, 0, 0.5], ["Se", "8i", 0.2215, 0.2215, 0.3693]], "relaxed_in": "r²SCAN", "starting_structure": "a calculated one from the Alexandria database"}, "ground_state": {"method": "r²SCAN", "program": "our DFT code", "energy_above_hull_meV_per_atom": 0, "magnetic_order": "none"}, "notes_on_the_results": {"notes": ["Part of P 3p lies far down, among the s bands, which pull its lower mark down to −14.1 eV, and can pull its centre too, which comes out at −6.97 eV, so neither is given as a value.", "The rest of the states lies in shells that aren't named, such as most elements' outer s, or in no orbital, as between the atoms. At the conduction-band bottom it is so large that the named shells are a poor description. Most metals' empty p shells aren't projected on, so their neighbours' counts and shares take in part of that weight."]}, "run_times": {"this_property": ["Our DFT code, r²SCAN single point with density of states (8 atoms, 6×6×6 k-mesh, 11×11×11 k-mesh for the density of states): 12 s on 16 vCPUs (AMD EPYC)."]}}